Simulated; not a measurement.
{"series": "Ions by the loss of Br from PF₃₋ₙBrₙ, in the gas", "what_changes": "the number of F ligands that Br replaces, n", "about": "These values are gathered from the members' own records, and the series may have further members that aren't given here. A pair of members is compared in the methods that have both. The methods disagree on it if two put it in opposite orders, each by more than any stated margin, and it's otherwise too close to tell if one is within that margin. Signs are counted likewise. A percentage is null where the mean size is within the margin. Agreement between methods doesn't show that they're right.", "quantities": [{"quantity": "the threshold at 0 K of dissociative attachment, with the electron on what is lost, in eV", "methods_and_checks": ["A threshold is the least energy that an electron has to bring for the parts at rest, with no barrier or resonance calculated, and a negative one means that the step gives out energy. Single points in PySCF, in a triple-zeta basis with diffuse functions (quadruple zeta for CCSD(T)), on ωB97X-D3(BJ) structures, with a shared spin–orbit shift and, unless the value is vertical, zero-point energy. A member may never have been made. Each ion has the lowest form that any start reached. Other isomers weren't searched for, and may lie lower. Thresholds of attachment aren't checked against measurements."], "members": [{"member": "e⁻ + PF2Br → PF2 + Br⁻", "ωB97M-V": -0.28, "PBE0-D3(BJ)": -0.29, "r²SCAN-D4": -0.3, "B2GP-PLYP-D3(BJ)": -0.35, "CCSD(T)": -0.33}, {"member": "e⁻ + PFBr2 → PFBr + Br⁻", "ωB97M-V": -0.49, "PBE0-D3(BJ)": -0.49, "r²SCAN-D4": -0.53, "B2GP-PLYP-D3(BJ)": -0.53, "CCSD(T)": -0.55}, {"member": "e⁻ + PBr3 → PBr2 + Br⁻", "ωB97M-V": -0.7, "PBE0-D3(BJ)": -0.69, "r²SCAN-D4": -0.76, "B2GP-PLYP-D3(BJ)": -0.71, "CCSD(T)": -0.75}], "agreement": {"margin": 0.05, "all methods": {"on_each_member's_sign": {"agree": 3, "disagree": 0}, "on_each_pair's_order": {"agree": 3, "disagree": 0}}, "PBE0-D3(BJ) against ωB97M-V": {"on_each_member's_sign": {"agree": 3, "disagree": 0}, "on_each_pair's_order": {"agree": 3, "disagree": 0}, "mean_difference": 0.0, "mean_absolute_difference_as_percent_of_the_mean_size": 1.4, "mean_absolute_difference_in_changes_between_members_as_percent_of_their_mean_size": 4.8}, "r²SCAN-D4 against ωB97M-V": {"on_each_member's_sign": {"agree": 3, "disagree": 0}, "on_each_pair's_order": {"agree": 3, "disagree": 0}, "mean_difference": -0.04, "mean_absolute_difference_as_percent_of_the_mean_size": 8.2, "mean_absolute_difference_in_changes_between_members_as_percent_of_their_mean_size": 9.5}, "B2GP-PLYP-D3(BJ) against ωB97M-V": {"on_each_member's_sign": {"agree": 3, "disagree": 0}, "on_each_pair's_order": {"agree": 3, "disagree": 0}, "mean_difference": -0.04, "mean_absolute_difference_as_percent_of_the_mean_size": 8.2, "mean_absolute_difference_in_changes_between_members_as_percent_of_their_mean_size": 14.3}, "CCSD(T) against ωB97M-V": {"on_each_member's_sign": {"agree": 3, "disagree": 0}, "on_each_pair's_order": {"agree": 3, "disagree": 0}, "mean_difference": -0.0533, "mean_absolute_difference_as_percent_of_the_mean_size": 10.9, "mean_absolute_difference_in_changes_between_members_as_percent_of_their_mean_size": 2.4}}}, {"quantity": "the threshold at 0 K of dissociative ionisation, in eV", "methods_and_checks": ["A threshold is the least energy that an electron has to bring for the parts at rest, with no barrier or resonance calculated, and a negative one means that the step gives out energy. Single points in PySCF, in a triple-zeta basis with diffuse functions (quadruple zeta for CCSD(T)), on ωB97X-D3(BJ) structures, with a shared spin–orbit shift and, unless the value is vertical, zero-point energy. A member may never have been made. Each ion has the lowest form that any start reached. Other isomers weren't searched for, and may lie lower. The check that follows covers only the members that are marked as within it. On 16 measured thresholds of dissociative ionisation (of halomethanes, three hydrides and three carbonyls), ωB97M-V is off by a mean of 0.25 eV (2.1%), which passes the limit of 3% that was set beforehand, as do its trends."], "members": [{"member": "e⁻ + PF2Br → PF2⁺ + Br + 2 e⁻", "ωB97M-V": 11.68, "PBE0-D3(BJ)": 12.0, "r²SCAN-D4": 12.05, "B2GP-PLYP-D3(BJ)": 11.76, "CCSD(T)": 11.75}, {"member": "e⁻ + PFBr2 → PFBr⁺ + Br + 2 e⁻", "ωB97M-V": 11.24, "PBE0-D3(BJ)": 11.48, "r²SCAN-D4": 11.5, "B2GP-PLYP-D3(BJ)": 11.3, "CCSD(T)": 11.29}, {"member": "e⁻ + PBr3 → PBr2⁺ + Br + 2 e⁻", "ωB97M-V": 10.9, "PBE0-D3(BJ)": 11.06, "r²SCAN-D4": 11.04, "B2GP-PLYP-D3(BJ)": 10.92, "CCSD(T)": 10.92}], "agreement": {"margin": 0.05, "all methods": {"on_each_member's_sign": {"agree": 3, "disagree": 0}, "on_each_pair's_order": {"agree": 3, "disagree": 0}}, "PBE0-D3(BJ) against ωB97M-V": {"on_each_member's_sign": {"agree": 3, "disagree": 0}, "on_each_pair's_order": {"agree": 3, "disagree": 0}, "mean_difference": 0.24, "mean_absolute_difference_as_percent_of_the_mean_size": 2.1, "mean_absolute_difference_in_changes_between_members_as_percent_of_their_mean_size": 20.5}, "r²SCAN-D4 against ωB97M-V": {"on_each_member's_sign": {"agree": 3, "disagree": 0}, "on_each_pair's_order": {"agree": 3, "disagree": 0}, "mean_difference": 0.257, "mean_absolute_difference_as_percent_of_the_mean_size": 2.3, "mean_absolute_difference_in_changes_between_members_as_percent_of_their_mean_size": 29.5}, "B2GP-PLYP-D3(BJ) against ωB97M-V": {"on_each_member's_sign": {"agree": 3, "disagree": 0}, "on_each_pair's_order": {"agree": 3, "disagree": 0}, "mean_difference": 0.0533, "mean_absolute_difference_as_percent_of_the_mean_size": 0.5, "mean_absolute_difference_in_changes_between_members_as_percent_of_their_mean_size": 7.7}, "CCSD(T) against ωB97M-V": {"on_each_member's_sign": {"agree": 3, "disagree": 0}, "on_each_pair's_order": {"agree": 3, "disagree": 0}, "mean_difference": 0.0467, "mean_absolute_difference_as_percent_of_the_mean_size": 0.4, "mean_absolute_difference_in_changes_between_members_as_percent_of_their_mean_size": 6.4}}}, {"quantity": "the threshold at 0 K of dissociative attachment, with the electron on what remains, in eV", "methods_and_checks": ["A threshold is the least energy that an electron has to bring for the parts at rest, with no barrier or resonance calculated, and a negative one means that the step gives out energy. Single points in PySCF, in a triple-zeta basis with diffuse functions (quadruple zeta for CCSD(T)), on ωB97X-D3(BJ) structures, with a shared spin–orbit shift and, unless the value is vertical, zero-point energy. A member may never have been made. Each ion has the lowest form that any start reached. Other isomers weren't searched for, and may lie lower. Thresholds of attachment aren't checked against measurements."], "members": [{"member": "e⁻ + PF2Br → PF2⁻ + Br", "ωB97M-V": 2.19, "PBE0-D3(BJ)": 2.34, "r²SCAN-D4": 2.44, "B2GP-PLYP-D3(BJ)": 2.24, "CCSD(T)": 2.19}, {"member": "e⁻ + PFBr2 → PFBr⁻ + Br", "ωB97M-V": 1.38, "PBE0-D3(BJ)": 1.55, "r²SCAN-D4": 1.64, "B2GP-PLYP-D3(BJ)": 1.44, "CCSD(T)": 1.35}, {"member": "e⁻ + PBr3 → PBr2⁻ + Br", "ωB97M-V": 0.69, "PBE0-D3(BJ)": 0.88, "r²SCAN-D4": 0.95, "B2GP-PLYP-D3(BJ)": 0.78, "CCSD(T)": 0.64}], "agreement": {"margin": 0.05, "all methods": {"on_each_member's_sign": {"agree": 3, "disagree": 0}, "on_each_pair's_order": {"agree": 3, "disagree": 0}}, "PBE0-D3(BJ) against ωB97M-V": {"on_each_member's_sign": {"agree": 3, "disagree": 0}, "on_each_pair's_order": {"agree": 3, "disagree": 0}, "mean_difference": 0.17, "mean_absolute_difference_as_percent_of_the_mean_size": 12.0, "mean_absolute_difference_in_changes_between_members_as_percent_of_their_mean_size": 2.7}, "r²SCAN-D4 against ωB97M-V": {"on_each_member's_sign": {"agree": 3, "disagree": 0}, "on_each_pair's_order": {"agree": 3, "disagree": 0}, "mean_difference": 0.257, "mean_absolute_difference_as_percent_of_the_mean_size": 18.1, "mean_absolute_difference_in_changes_between_members_as_percent_of_their_mean_size": 0.7}, "B2GP-PLYP-D3(BJ) against ωB97M-V": {"on_each_member's_sign": {"agree": 3, "disagree": 0}, "on_each_pair's_order": {"agree": 3, "disagree": 0}, "mean_difference": 0.0667, "mean_absolute_difference_as_percent_of_the_mean_size": 4.7, "mean_absolute_difference_in_changes_between_members_as_percent_of_their_mean_size": 2.7}, "CCSD(T) against ωB97M-V": {"on_each_member's_sign": {"agree": 3, "disagree": 0}, "on_each_pair's_order": {"agree": 3, "disagree": 0}, "mean_difference": -0.0267, "mean_absolute_difference_as_percent_of_the_mean_size": 1.9, "mean_absolute_difference_in_changes_between_members_as_percent_of_their_mean_size": 3.3}}}]}